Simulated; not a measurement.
{"title": "Selective deposition: binding and first reactions of SiMe₃(NMe₂) [(dimethylamino)trimethylsilane] on β-Si₃N₄(0001) with 6.0 Si–H and 6.0 NH per nm²", "notation": "A star marks what is bound to the surface. Me is methyl and NMe₂ is dimethylamido.", "series": [{"series": "Selective deposition: SiMe₃(NMe₂) [(dimethylamino)trimethylsilane] on each surface", "what_changes": "the surface"}, {"series": "Selective deposition: each inhibitor on β-Si₃N₄(0001) with 6.0 Si–H and 6.0 NH per nm²", "what_changes": "the inhibitor"}], "method": {"slab": "The slab was cut from the bulk crystal, with five atomic planes. Its lowest layers are held at the bulk's places, and their cut bonds are capped with H. Its top was annealed with the learned potential PET-MAD-S 1.6, and r²SCAN+rVV10 then chose among several forms. For this record DFT relaxed all but the 60 held atoms of the slab's 141 (Si₄₅N₆₀H₃₆), in a periodic cell of 13.16 by 13.16 Å at 120° (1.50 nm²) that is 27.5 Å high.", "dft": "Plane-wave PAW DFT, with a cutoff of 510 eV (around which the plane waves fade out), the Γ point alone, Gaussian smearing of 0.01 eV and a dipole correction. Each gas is one molecule in a box, at the same cutoff. Structures were converged on r²SCAN+rVV10's own forces, to 0.03 eV/Å unless a doubt says otherwise, by our optimiser, in which a learned potential only chooses the next point. Each energy is then a single point with a search for lower electronic states, magnetic ones included. The values in HSE06-D3(BJ), optB88-vdW, rev-vdW-DF2 and ωB97M-V are such single points on r²SCAN+rVV10's structures, and not those methods' own minima or saddles.", "search_for_poses": "Poses of the whole molecule were proposed by the learned potential PET-MAD-S 1.6.0 and another learned potential, from 240 starts and by brief heating. DFT relaxed 6 of the lowest. The bound state is the lowest that stayed whole, of those and of the reactions' own starts, and a lower one may exist.", "search_for_reactions": "The sorts of reaction were chosen by rule, from the molecule's groups and the face's sites. Each was searched with the potential PET-MAD (PET-MAD-S 1.6, learned from r²SCAN without spin), with D3(BJ) added, from many docked starts at a few sites of each kind and from the lowest poses, by climbing from half-made bonds and by driving them. A second search with a learned potential proposed further paths. DFT followed the likeliest paths of the likeliest sorts, going by their tops and by how firmly their products are held. A product is its own path's, and a lower one may lie at another site. A saddle has a negative curvature in DFT, and was followed down on both sides. No barrier was searched for between the gas, the bound state and a path's own start. A lower path, or another reaction altogether, may exist.", "warnings": "The optimiser's points go through the program's interface for dynamics, which can warn of a trajectory's energy whenever the search jumps to an unrelated structure. A real change of electronic state at a given structure shows against its single point, and is then listed as a doubt.", "states": "All of these are r²SCAN+rVV10's, unless a key names another method. An atom's number is its place in the cell, and a bonded neighbour is any atom within about 1.3 times the sum of the covalent radii, which at a saddle can be a mere contact. Energies count from the surface before the step, with any arriving gas far away. An imaginary wavenumber is from DFT's curvature along a direction that the optimiser's model gave, so its size is a lower limit. Bader's charges are left out where their basins were doubtful, and on a slab with covalent bonds between like atoms, where their signs can mislead. Löwdin's are on another scale, and are too positive by the electrons that their orbitals miss, as their mean shows. A slab's gap and edges are those of the whole thin slab at its k-points, surface states and underside included, so they aren't the material's own. Where a molecule has no bound empty level, its LUMO is a state of its box. The dipole is the whole cell's, and is positive where its positive end is on top. Lists of vibrations hold the other atoms still, and so can give a smaller imaginary one. Positions are those of the molecule and the atoms that hold it, with the vacuum along +z."}, "known_errors": ["This method's transition states missed our check against measurements: r²SCAN+rVV10 put 18 of 19, mostly of small molecules on silicon and metals, lower against the gas than experiments do, and was off by 0.38 eV on average (76% of their mean size, or 3.7 decades in a rate at 250 °C), and rev-vdW-DF2 by 0.30 eV (59%). A second check judged r²SCAN+rVV10's mean errors by pass marks that we fixed beforehand. Its measurements are mostly of small molecules, and its desorptions mostly of weakly bound ones, near 200 K. The 55 free-energy barriers to desorption from metals were 22% off, mostly too high, which passes, but is no better than guessing one value for all (rev-vdW-DF2 was 30% off, mostly too low, and misses). Without Au and Ag r²SCAN+rVV10's error is 32%, which would miss. The 31 on bare oxides and graphite were 18% off, which passes (rev-vdW-DF2 was 29% off, and misses). The 20 prefactors of desorption were 1.5 decades off, mostly too high, which only just passes, but is no better than guessing one value for all. The 16 free-energy barriers to a first reaction on metals were 26% off, mostly too low, which misses (rev-vdW-DF2 was 26% off, mostly too low, and misses). The 14 free-energy barriers to a layer's decomposition on metals were 51% off, mostly too high, which misses, and is no better than guessing one value for all (rev-vdW-DF2 was 50% off, and misses). The worst was four times too high, in a perfect layer that left its fragments no free site, and 3 more layers gave no value. The 10 chances that a precursor reacts at a collision were 4.2 decades off, too high in 8, which misses, and is no better than guessing one value for all (rev-vdW-DF2 was 4.0 decades off, too high in 8, and misses). About half of those references are our estimates from the dose that saturates a face, whereas the calculation is for its best site. The 12 chances that H₂ or CH₄ reacts at a collision with a metal were 1.6 decades off, too high in 12, which passes (rev-vdW-DF2 was 1.0 decades off, too high in 10, and passes). The 43 full layers' densities were 27% off, which misses. On metals the outcome was right for 42 of 43 molecules that react on heating, and 18 of 27 that leave whole, which misses. Another 5 of its slowest cases hadn't ended. No rate was checked for a precursor of Mo, Ru or Hf, on a native oxide, or for any precursor on a layer.", "In r²SCAN+rVV10, 39 bound states moved by 0.02 eV on average (1% of the binding), and by 0.2 eV at most. The tops of 34 fastest reactions moved by 0.11 eV (11% of the barrier): four were lower by 0.1 to 0.5 eV, and three were higher, the worst by 0.8 and 1.2 eV. Once a slower reaction's top fell by 0.5 eV, which made it the fastest. Both searches share their potentials and their rules for sites, so they can miss the same path.", "Outside the rates, energies are electronic ones, extrapolated to no smearing, with no zero-point, thermal or entropy terms and no spin–orbit coupling. They hold for this slab and coverage, and the slab's size wasn't varied for this case.", "The face is one ideal slab, without steps, defects or impurities other than any that its description names, and it carries one such molecule in each cell.", "These are calculated steps on ideal slabs, and no forecast of whether or where a film grows, even where the methods agree. A rule that we built on such steps called 22 of 50 published cases of selective deposition rightly (44%), where always saying “no selectivity” gets 25."], "doubts": ["The crystal's own narrow channels run straight through the slab, to its held back."], "binding": {"value": {"quantity": "adsorption energy, which is negative where it binds. With its sign turned it's the barrier to desorption, if none lies in the way of adsorption", "eV": {"r²SCAN+rVV10": -0.56, "HSE06-D3(BJ)": -0.69, "optB88-vdW": -0.72, "rev-vdW-DF2": -0.53, "ωB97M-V": -0.66}, "agreement": "The slab's 5 methods with dispersion agree on the sign, and span 0.19 eV, or 34% of r²SCAN+rVV10's value."}, "relaxed_poses_above_the_lowest_in_r²SCAN+rVV10_eV": "0.00, 0.00, 0.00, 0.02, 0.02, 0.02. These are the relaxations' own energies, before any search for a lower magnetic state.", "held_by": "no bond or hydrogen bond, going by distances", "shortest_distances_Å": {"its H to the face's H": 2.09}, "states": {"the surface alone": {"bonded_neighbours_Å": {"Si88": "H136 1.48, N100 1.71, N94 1.73, N82 1.73", "H130": "N97 1.01"}, "bader_charges_e": {"Si88": 3.13, "H130": 0.39}, "gap_eV": {"r²SCAN+rVV10": 4.58, "HSE06-D3(BJ)": 4.99}, "band_edges_from_the_vacuum_eV": {"r²SCAN+rVV10": {"highest_filled": -5.17, "lowest_empty": -0.59}, "HSE06-D3(BJ)": {"highest_filled": -5.73, "lowest_empty": -0.74}}, "dipole_e_Å": -0.03}, "the free molecule": {"bonded_neighbours_Å": {"Si142": "N156 1.73, C143 1.87, C147 1.87, C151 1.88", "H150": "C147 1.09", "H159": "C155 1.10"}, "bader_charges_e": {"Si142": 3.02, "H150": 0.0, "H159": -0.01}, "homo_lumo_gap_eV": {"r²SCAN+rVV10": 4.76, "HSE06-D3(BJ)": 5.12}}, "the bound molecule": {"bonded_neighbours_Å": {"Si88": "H136 1.48, N100 1.71, N94 1.73, N82 1.73", "H130": "N97 1.01", "Si142": "N156 1.75, C147 1.87, C143 1.87, C151 1.88", "H150": "C147 1.09", "H159": "C155 1.10"}, "bader_charges_e": {"Si88": 3.13, "H130": 0.39, "Si142": 3.0, "H150": 0.02, "H159": -0.02, "sum over the atoms from the gas": 0.0}, "gap_eV": {"r²SCAN+rVV10": 4.45, "HSE06-D3(BJ)": 4.86}, "dipole_e_Å": 0.09}}, "vibrations": {"method": "r²SCAN+rVV10, harmonic, with imaginary wavenumbers written as negative", "moving_atoms": "C5H15NSi", "zero_point_energy_less_the_reactants_eV": 0.03, "wavenumbers_per_cm": [3108, 3106, 3099, 3095, 3092, 3092, 3089, 3085, 3016, 3013, 3012, 3004, 2988, 2931, 2917, 1515, 1499, 1484, 1471, 1465, 1457, 1454, 1450, 1445, 1442, 1438, 1428, 1282, 1276, 1271, 1264, 1168, 1161, 1112, 1075, 974, 860, 852, 848, 766, 748, 689, 680, 673, 665, 584, 387, 336, 330, 264, 252, 240, 221, 214, 196, 190, 180, 165, 142, 107, 77, 71, 54, 35, 23, 17]}, "positions_Å": "N82 4.38 4.82 11.53; Si88 3.90 4.05 13.01; N94 2.19 3.80 13.16; N97 6.43 -1.42 12.95; N100 4.61 2.49 12.97; H130 5.99 -0.99 13.76; H136 4.36 4.85 14.16; Si142 4.95 2.36 17.00; C143 6.33 3.38 16.25; H144 6.23 3.50 15.17; H145 6.33 4.38 16.70; H146 7.31 2.94 16.45; C147 3.29 3.16 16.72; H148 3.33 4.21 17.04; H149 2.50 2.68 17.31; H150 2.97 3.16 15.68; C151 5.24 2.23 18.84; H152 4.48 1.62 19.33; H153 5.22 3.22 19.32; H154 6.22 1.79 19.07; C155 6.12 -0.04 16.52; N156 4.93 0.77 16.26; C157 3.73 -0.03 16.40; H158 7.03 0.54 16.36; H159 6.15 -0.90 15.84; H160 6.14 -0.45 17.54; H161 2.85 0.54 16.14; H162 3.59 -0.43 17.42; H163 3.79 -0.90 15.73"}, "reactions": [{"sort": "a swap of its NMe₂ for the hydrogen of the face's Si–H", "equation": "Si–H* + SiMe₃(NMe₂) → Si–NMe₂* + SiHMe₃", "reacting_bonds": {"where_the_path's_search_began": "at a SiH bonded to three N", "bonds_to_form": ["Si91–N156", "Si142–H139"], "bonds_to_break": ["Si91–H139"], "bonds_free_to_break_or_stay": ["Si142–N156"]}, "outcome": "One saddle was found on the path.", "clusters": "A value “on a cluster” is the slab's in ωB97M-V, plus the named method's less ωB97M-V's on C5H22N4Si2, which is cut from each structure around the reacting atoms, with H on its 5 cut bonds. A gas is its own cluster. Those runs are the DFT code's, all-electron and scalar-relativistic, with the functionals in x2c-TZVPPall with added diffuse functions, and with no counterpoise correction. CCSD(T) is on restricted Hartree–Fock orbitals, with a frozen core and frozen natural orbitals, in x2c-TZVPPall, and MP2 adds the step to x2c-QZVPPall with diffuse functions, without extrapolating. Whatever the cluster leaves out, such as most of a molecule's binding by dispersion, stays the hybrid's. As a test of the cut, the change from r²SCAN+rVV10 to ωB97M-V in the barrier differs by 0.07 eV between cluster and slab, or 3% of that value.", "values": [{"quantity": "barrier, from the bound molecule to the highest saddle", "eV": {"r²SCAN+rVV10": 2.17, "HSE06-D3(BJ)": 2.14, "optB88-vdW": 2.24, "rev-vdW-DF2": 2.17, "ωB97M-V": 2.2}, "agreement": "The slab's 5 methods with dispersion span 0.10 eV, or 5% of r²SCAN+rVV10's value."}, {"quantity": "energy of the highest saddle, from the reactants apart", "eV": {"r²SCAN+rVV10": 1.61, "CCSD(T) on a cluster": 1.56, "HSE06-D3(BJ)": 1.45, "optB88-vdW": 1.52, "rev-vdW-DF2": 1.65, "ωB97M-V": 1.53}, "agreement": "The slab's 5 methods with dispersion agree on the sign, and span 0.20 eV, or 12% of r²SCAN+rVV10's value."}, {"quantity": "reaction energy with all the products on the surface, from the reactants apart", "eV": {"r²SCAN+rVV10": -0.6, "CCSD(T) on a cluster": -0.73, "HSE06-D3(BJ)": -0.74, "optB88-vdW": -0.7, "rev-vdW-DF2": -0.5, "ωB97M-V": -0.74}, "agreement": "The slab's 5 methods with dispersion agree on the sign, and span 0.24 eV, or 40% of r²SCAN+rVV10's value."}, {"quantity": "reaction energy with the by-product in the gas, from the reactants apart", "eV": {"r²SCAN+rVV10": -0.19, "CCSD(T) on a cluster": -0.24, "HSE06-D3(BJ)": -0.23, "optB88-vdW": -0.18, "rev-vdW-DF2": -0.13, "ωB97M-V": -0.24}, "agreement": "The slab's 5 methods with dispersion agree on the sign, and span 0.11 eV, or 58% of r²SCAN+rVV10's value."}, {"quantity": "desorption energy of the by-product, which includes the surface's relaxation afterwards, with no barrier searched for", "eV": {"r²SCAN+rVV10": 0.41, "CCSD(T) on a cluster": 0.5, "HSE06-D3(BJ)": 0.51, "optB88-vdW": 0.52, "rev-vdW-DF2": 0.37, "ωB97M-V": 0.5}, "agreement": "The slab's 5 methods with dispersion agree on the sign, and span 0.15 eV, or 37% of r²SCAN+rVV10's value."}], "states": [{"state": "the path's start", "is": "a minimum", "energy_eV": -0.56, "lengths_Å": {"Si91–N156": 4.38, "Si142–H139": 3.38, "Si91–H139": 1.48, "Si142–N156": 1.74}, "bonded_neighbours_Å": {"Si91": "H139 1.48, N104 1.72, N76 1.73, N94 1.73", "H139": "Si91 1.48", "Si142": "N156 1.74, C151 1.87, C147 1.87, C143 1.87", "N156": "C157 1.45, C155 1.46, Si142 1.74"}, "bader_charges_e": {"Si91": 3.13, "H139": -0.72, "Si142": 3.01, "N156": -1.51, "sum over the atoms from the gas": 0.0}, "gap_eV": {"r²SCAN+rVV10": 4.42, "HSE06-D3(BJ)": 4.84}, "dipole_e_Å": 0.11}, {"state": "the saddle", "is": "a saddle", "energy_eV": 1.61, "lengths_Å": {"Si91–N156": 1.93, "Si142–H139": 1.61, "Si91–H139": 2.1, "Si142–N156": 2.05}, "angles_deg": {"H139–Si91–N156": 65, "Si142–N156–Si91": 104, "Si91–H139–Si142": 115, "N156–Si142–H139": 71}, "imaginary_wavenumber_per_cm": 191, "bonded_neighbours_Å": {"Si91": "N104 1.72, N94 1.73, N76 1.79, N156 1.93", "H139": "Si142 1.61", "Si142": "H139 1.61, C151 1.88, C143 1.91, C147 1.93, N156 2.05", "N156": "C157 1.47, C155 1.48, Si91 1.93, Si142 2.05"}, "bader_charges_e": {"Si91": 3.11, "H139": -0.69, "Si142": 2.91, "N156": -1.49}, "gap_eV": {"r²SCAN+rVV10": 4.26, "HSE06-D3(BJ)": 4.91}, "dipole_e_Å": 0.0}, {"state": "the path's end", "is": "a minimum", "energy_eV": -0.6, "lengths_Å": {"Si91–N156": 1.73, "Si142–H139": 1.5, "Si91–H139": 4.39, "Si142–N156": 4.24}, "bonded_neighbours_Å": {"Si91": "N104 1.71, N94 1.72, N156 1.73, N76 1.75", "H139": "Si142 1.50", "Si142": "H139 1.50, C147 1.87, C151 1.87, C143 1.87", "N156": "C157 1.45, C155 1.46, Si91 1.73"}, "bader_charges_e": {"Si91": 3.22, "H139": -0.72, "Si142": 2.9, "N156": -1.52}, "gap_eV": {"r²SCAN+rVV10": 4.38, "HSE06-D3(BJ)": 4.81}, "dipole_e_Å": 0.19}, {"state": "the surface after the step", "is": "a minimum", "lengths_Å": {"Si91–N156": 1.72}, "bonded_neighbours_Å": {"Si91": "N104 1.71, N156 1.72, N94 1.73, N76 1.75", "N156": "C157 1.45, C155 1.45, Si91 1.72"}, "bader_charges_e": {"Si91": 3.22, "N156": -1.55}, "gap_eV": {"r²SCAN+rVV10": 4.5, "HSE06-D3(BJ)": 4.93}, "band_edges_from_the_vacuum_eV": {"r²SCAN+rVV10": {"highest_filled": -5.04, "lowest_empty": -0.54}, "HSE06-D3(BJ)": {"highest_filled": -5.61, "lowest_empty": -0.68}}, "dipole_e_Å": 0.08}, {"state": "the leaving gas", "is": "a molecule of SiC₃H₁₀", "lengths_Å": {"Si142–H139": 1.49}, "bonded_neighbours_Å": {"H139": "Si142 1.49", "Si142": "H139 1.49, C143 1.87, C151 1.87, C147 1.87"}, "bader_charges_e": {"H139": -0.72, "Si142": 2.9}, "homo_lumo_gap_eV": {"r²SCAN+rVV10": 7.37, "HSE06-D3(BJ)": 7.67}}], "vibrations_at_its_top": {"method": "r²SCAN+rVV10, harmonic, with imaginary wavenumbers written as negative", "moving_atoms": "C5H16NSi2", "zero_point_energy_less_the_reactants_eV": 0.07, "wavenumbers_per_cm": [3177, 3150, 3146, 3126, 3103, 3100, 3093, 3090, 3067, 3066, 3059, 3024, 3016, 2993, 2986, 1609, 1510, 1498, 1485, 1477, 1468, 1463, 1461, 1449, 1447, 1445, 1438, 1417, 1282, 1269, 1249, 1236, 1206, 1179, 1113, 1099, 1026, 908, 895, 862, 832, 828, 763, 698, 685, 659, 613, 603, 590, 567, 543, 460, 423, 358, 321, 316, 293, 281, 276, 263, 241, 224, 215, 206, 191, 166, 132, 113, 93, 75, 61, -184]}, "positions_Å": {"the saddle": "N76 0.23 5.24 11.66; Si91 1.15 5.22 13.19; N94 2.15 3.81 13.24; N104 2.21 6.54 12.91; H139 -0.57 4.42 14.09; Si142 -0.51 4.35 15.70; C143 -0.85 5.37 17.28; H144 -1.64 6.11 17.14; H145 -1.24 4.65 18.01; H146 0.00 5.87 17.75; C147 -2.28 3.59 15.66; H148 -2.53 3.13 16.62; H149 -2.37 2.82 14.89; H150 -3.04 4.36 15.47; C151 0.59 2.90 16.19; H152 1.65 3.05 16.01; H153 0.29 1.98 15.69; H154 0.44 2.74 17.26; C155 0.21 7.03 15.15; N156 0.88 5.71 15.04; C157 2.13 5.78 15.81; H158 -0.84 6.94 14.87; H159 0.67 7.75 14.48; H160 0.27 7.39 16.17; H161 2.76 4.93 15.60; H162 1.89 5.79 16.88; H163 2.69 6.70 15.61", "the surface after the step": "N76 0.22 5.20 11.58; Si91 1.15 5.17 13.07; N94 2.18 3.79 13.15; N104 2.15 6.55 12.94; C155 -0.01 6.60 15.14; N156 0.34 5.30 14.59; C157 0.20 4.25 15.56; H158 -1.03 6.60 15.54; H159 0.05 7.38 14.39; H160 0.66 6.86 15.97; H161 0.79 3.37 15.30; H162 -0.85 3.93 15.70; H163 0.56 4.59 16.54"}}, {"sort": "exchange of its NMe₂ with the face's N–H", "equation": "N–H* + SiMe₃(NMe₂) → N–SiMe₃* + HNMe₂", "reacting_bonds": {"where_the_path's_search_began": "at an NH bonded to two Si, with that group's own hydrogen", "bonds_to_form": ["H129–N156", "Si142–N105"], "bonds_to_break": ["N105–H129"], "bonds_free_to_break_or_stay": ["Si142–N156"]}, "outcome": "Two saddles were found on the path.", "clusters": "A value “on a cluster” is the slab's in ωB97M-V, plus the named method's less ωB97M-V's on C5H22N2Si3, which is cut from each structure around the reacting atoms, with H on its 5 cut bonds. A gas is its own cluster. Those runs are the DFT code's, all-electron and scalar-relativistic, with the functionals in x2c-TZVPPall with added diffuse functions, and with no counterpoise correction. CCSD(T) is on restricted Hartree–Fock orbitals, with a frozen core and frozen natural orbitals, in x2c-TZVPPall, and MP2 adds the step to x2c-QZVPPall with diffuse functions, without extrapolating. Whatever the cluster leaves out, such as most of a molecule's binding by dispersion, stays the hybrid's. As a test of the cut, the change from r²SCAN+rVV10 to ωB97M-V in the barrier differs by 0.08 eV between cluster and slab, or 4% of that value.", "values": [{"quantity": "barrier, from the bound molecule to the highest saddle", "eV": {"r²SCAN+rVV10": 2.06, "HSE06-D3(BJ)": 2.08, "optB88-vdW": 2.11, "rev-vdW-DF2": 2.07, "ωB97M-V": 2.03}, "agreement": "The slab's 5 methods with dispersion span 0.08 eV, or 4% of r²SCAN+rVV10's value."}, {"quantity": "energy of the highest saddle, from the reactants apart", "eV": {"r²SCAN+rVV10": 1.5, "CCSD(T) on a cluster": 1.36, "HSE06-D3(BJ)": 1.39, "optB88-vdW": 1.39, "rev-vdW-DF2": 1.54, "ωB97M-V": 1.37}, "agreement": "The slab's 5 methods with dispersion agree on the sign, and span 0.17 eV, or 11% of r²SCAN+rVV10's value."}, {"quantity": "reaction energy with all the products on the surface, from the reactants apart", "eV": {"r²SCAN+rVV10": -0.03, "CCSD(T) on a cluster": -0.2, "HSE06-D3(BJ)": -0.31, "optB88-vdW": -0.17, "rev-vdW-DF2": 0.02, "ωB97M-V": -0.21}, "agreement": "The slab's 5 methods with dispersion lie on both sides of zero, and span 0.33 eV."}, {"quantity": "reaction energy with the by-product in the gas, from the reactants apart", "eV": {"r²SCAN+rVV10": 0.3, "CCSD(T) on a cluster": 0.15, "HSE06-D3(BJ)": 0.07, "optB88-vdW": 0.25, "rev-vdW-DF2": 0.33, "ωB97M-V": 0.15}, "agreement": "The slab's 5 methods with dispersion agree on the sign, and span 0.26 eV, or 87% of r²SCAN+rVV10's value."}, {"quantity": "desorption energy of the by-product, which includes the surface's relaxation afterwards, with no barrier searched for", "eV": {"r²SCAN+rVV10": 0.33, "CCSD(T) on a cluster": 0.36, "HSE06-D3(BJ)": 0.38, "optB88-vdW": 0.42, "rev-vdW-DF2": 0.32, "ωB97M-V": 0.36}, "agreement": "The slab's 5 methods with dispersion agree on the sign, and span 0.10 eV, or 30% of r²SCAN+rVV10's value."}], "states": [{"state": "saddle 2", "is": "a saddle", "energy_eV": 1.5, "lengths_Å": {"H129–N156": 1.02, "Si142–N105": 2.19, "N105–H129": 2.52, "Si142–N156": 2.12}, "angles_deg": {"N105–H129–N156": 102, "Si142–N156–H129": 106, "H129–N105–Si142": 66, "N156–Si142–N105": 85}, "imaginary_wavenumber_per_cm": 73, "bonded_neighbours_Å": {"N105": "Si92 1.71, Si69 1.75, Si142 2.19", "H129": "N156 1.02", "Si142": "C143 1.89, C147 1.90, C151 1.94, N156 2.12, N105 2.19", "N156": "H129 1.02, C155 1.48, C157 1.49, Si142 2.12"}, "bader_charges_e": {"N105": -2.3, "H129": 0.42, "Si142": 2.88, "N156": -1.18}, "gap_eV": {"r²SCAN+rVV10": 4.32, "HSE06-D3(BJ)": 4.77}, "dipole_e_Å": 0.14}, {"state": "the path's end", "is": "a minimum", "energy_eV": -0.03, "lengths_Å": {"H129–N156": 1.01, "Si142–N105": 1.79, "N105–H129": 6.86, "Si142–N156": 6.82}, "bonded_neighbours_Å": {"N105": "Si92 1.74, Si69 1.76, Si142 1.79", "H129": "N156 1.01", "Si142": "N105 1.79, C147 1.88, C151 1.89, C143 1.89", "N156": "H129 1.01, C157 1.45, C155 1.45"}, "bader_charges_e": {"N105": -2.4, "H129": 0.36, "Si142": 2.98, "N156": -1.05}, "gap_eV": {"r²SCAN+rVV10": 4.41, "HSE06-D3(BJ)": 4.98}, "dipole_e_Å": -0.19}, {"state": "the surface after the step", "is": "a minimum", "lengths_Å": {"Si142–N105": 1.79}, "bonded_neighbours_Å": {"N105": "Si92 1.74, Si69 1.76, Si142 1.79", "Si142": "N105 1.79, C147 1.88, C151 1.89, C143 1.89"}, "bader_charges_e": {"N105": -2.4, "Si142": 2.98}, "gap_eV": {"r²SCAN+rVV10": 4.54, "HSE06-D3(BJ)": 4.98}, "band_edges_from_the_vacuum_eV": {"r²SCAN+rVV10": {"highest_filled": -5.18, "lowest_empty": -0.64}, "HSE06-D3(BJ)": {"highest_filled": -5.75, "lowest_empty": -0.77}}, "dipole_e_Å": -0.05}]}, {"sort": "exchange of its NMe₂ with the face's Si–H", "equation": "Si–H* + SiMe₃(NMe₂) → Si–SiMe₃* + HNMe₂", "reacting_bonds": {"where_the_path's_search_began": "at a SiH bonded to three N, with that group's own hydrogen", "bonds_to_form": ["H139–N156", "Si142–Si91"], "bonds_to_break": ["Si91–H139"], "bonds_free_to_break_or_stay": ["Si142–N156"]}, "outcome": "One saddle was found on the path.", "values": [{"quantity": "barrier, from the bound molecule to the highest saddle", "eV": {"r²SCAN+rVV10": 2.38, "HSE06-D3(BJ)": 2.3, "optB88-vdW": 2.3, "rev-vdW-DF2": 2.21, "ωB97M-V": 2.41}, "agreement": "The slab's 5 methods with dispersion span 0.20 eV, or 8% of r²SCAN+rVV10's value."}, {"quantity": "energy of the highest saddle, from the reactants apart", "eV": {"r²SCAN+rVV10": 1.81, "HSE06-D3(BJ)": 1.61, "optB88-vdW": 1.58, "rev-vdW-DF2": 1.68, "ωB97M-V": 1.75}, "agreement": "The slab's 5 methods with dispersion agree on the sign, and span 0.23 eV, or 13% of r²SCAN+rVV10's value."}, {"quantity": "reaction energy with all the products on the surface, from the reactants apart", "eV": {"r²SCAN+rVV10": 0.12, "HSE06-D3(BJ)": -0.18, "optB88-vdW": -0.06, "rev-vdW-DF2": 0.11, "ωB97M-V": 0.05}, "agreement": "The slab's 5 methods with dispersion disagree on the sign, and span 0.30 eV, or 250% of r²SCAN+rVV10's value."}, {"quantity": "reaction energy with the by-product in the gas, from the reactants apart", "eV": {"r²SCAN+rVV10": 0.57, "HSE06-D3(BJ)": 0.31, "optB88-vdW": 0.46, "rev-vdW-DF2": 0.52, "ωB97M-V": 0.55}, "agreement": "The slab's 5 methods with dispersion agree on the sign, and span 0.26 eV, or 46% of r²SCAN+rVV10's value."}, {"quantity": "desorption energy of the by-product, which includes the surface's relaxation afterwards, with no barrier searched for", "eV": {"r²SCAN+rVV10": 0.45, "HSE06-D3(BJ)": 0.49, "optB88-vdW": 0.53, "rev-vdW-DF2": 0.41, "ωB97M-V": 0.5}, "agreement": "The slab's 5 methods with dispersion agree on the sign, and span 0.12 eV, or 27% of r²SCAN+rVV10's value."}], "notes": ["Where two minima follow each other on the path, the saddle between them wasn't located. They can differ in conformation or in bonding."], "states": [{"state": "the saddle", "is": "a saddle", "energy_eV": 1.81, "lengths_Å": {"H139–N156": 1.04, "Si142–Si91": 3.2, "Si91–H139": 2.52, "Si142–N156": 1.91}, "angles_deg": {"Si91–H139–N156": 133, "Si142–N156–H139": 103, "H139–Si91–Si142": 47, "N156–Si142–Si91": 76}, "imaginary_wavenumber_per_cm": 45, "bonded_neighbours_Å": {"Si91": "N104 1.77, N94 1.80, N76 1.81", "H139": "N156 1.04", "Si142": "C147 1.87, C151 1.87, C143 1.90, N156 1.91", "N156": "H139 1.04, C155 1.48, C157 1.48, Si142 1.91"}, "bader_charges_e": {"Si91": 1.87, "H139": 0.45, "Si142": 2.86, "N156": -1.33}, "loewdin_charges_e": {"Si91": 0.74, "H139": 0.32, "Si142": 1.18, "N156": -0.29, "mean of all atoms": 0.05}, "gap_eV": {"r²SCAN+rVV10": 2.91, "HSE06-D3(BJ)": 3.09}, "dipole_e_Å": 0.57}, {"state": "the path's end", "is": "a minimum", "energy_eV": 0.12, "lengths_Å": {"H139–N156": 1.02, "Si142–Si91": 2.37, "Si91–H139": 5.56, "Si142–N156": 5.09}, "bonded_neighbours_Å": {"Si91": "N104 1.73, N94 1.74, N76 1.75, Si142 2.37", "H139": "N156 1.02", "Si142": "C151 1.88, C147 1.88, C143 1.90, Si91 2.37", "N156": "H139 1.02, C157 1.45, C155 1.45"}, "loewdin_charges_e": {"Si91": 1.17, "H139": 0.29, "Si142": 0.87, "N156": -0.39, "mean of all atoms": 0.05}, "gap_eV": {"r²SCAN+rVV10": 4.47, "HSE06-D3(BJ)": 4.95}, "dipole_e_Å": -0.04}, {"state": "the surface after the step", "is": "a minimum", "lengths_Å": {"Si142–Si91": 2.36}, "bonded_neighbours_Å": {"Si91": "N104 1.73, N94 1.75, N76 1.75, Si142 2.36", "Si142": "C151 1.88, C147 1.89, C143 1.89, Si91 2.36"}, "loewdin_charges_e": {"Si91": 1.18, "Si142": 0.87, "mean of all atoms": 0.05}, "gap_eV": {"r²SCAN+rVV10": 4.51, "HSE06-D3(BJ)": 4.95}, "band_edges_from_the_vacuum_eV": {"r²SCAN+rVV10": {"highest_filled": -5.11, "lowest_empty": -0.61}, "HSE06-D3(BJ)": {"highest_filled": -5.68, "lowest_empty": -0.74}}, "dipole_e_Å": 0.01}]}], "rates": {"about": "Rates are by transition-state theory, from each named method's energies on r²SCAN+rVV10's structures, with a value for each temperature. The spread is the range of the methods' logarithms. rev-vdW-DF2 and optB88-vdW are close kin, so their agreement shows little. Gases are ideal, with their translation, rigid rotation, symmetry number and spin. Calculated vibrations are r²SCAN+rVV10's harmonic ones, of the whole molecule and of the surface's light atoms that it engages. A small imaginary one counts as real, and any under 50 cm⁻¹ is raised to that. Estimated vibrations come from a rule of ours, which turns a gas's rigid motions into soft vibrations and is fitted to calculated ones, so their prefactors are only typical ones. On 919 calculated states, most of them outside that fit, it misses the free energy's thermal part by 12% on average (about 13-fold in a rate at 280 °C), and by far more with bulky ligands, so it's shifted to match a like calculated state where there is one. Every site is taken to cover 0.2 nm², to match the calculated one, to ignore its neighbours and to trap each molecule that strikes it while it's empty. Desorption follows from that by detailed balance. “At once” marks a constant over kT/h, about 10¹³ s⁻¹, where this theory fails and no spread is given. A reaction's rate is how fast an unreacted site is converted for good, if that were its only reaction. A product can fall back until its by-product leaves, or until a further step uses it up, which is assumed to take a second. Only the time that a site spends unreacted is counted, so a rate can exceed that step's. The rate includes the wait for a molecule, so it can't exceed the collisions, and methods that all reach that limit may still differ on the barrier. Tunnelling, other conformers and a weakly bound molecule's free gliding are left out, so the spread isn't the whole error. These are single steps on an ideal face, and not rates of growth.", "celsius": [150, 250, 350, 450], "gas_pressure_Pa": 10, "log10_collisions_with_a_site_per_second": [4.4, 4.3, 4.3, 4.3], "the_whole_molecule": {"vibrations": "calculated", "entropy_of_adsorption_J_per_mol_K_at_250_C_and_1_bar": -182, "desorption": {"log10_rate_constant_per_second": {"r²SCAN+rVV10": [12.2, "at once", "at once", "at once"], "rev-vdW-DF2": [12.6, "at once", "at once", "at once"], "optB88-vdW": [10.3, 11.8, 12.7, "at once"], "HSE06-D3(BJ)": [10.7, 12.0, 12.9, "at once"], "ωB97M-V": [11.0, 12.3, "at once", "at once"], "spread": [2.3, null, null, null]}}, "log10_share_of_sites_taken_if_it_did_not_react": {"r²SCAN+rVV10": [-7.8, -8.9, -9.6, -10.1], "rev-vdW-DF2": [-8.2, -9.2, -9.9, -10.4], "optB88-vdW": [-6.0, -7.4, -8.4, -9.1], "HSE06-D3(BJ)": [-6.3, -7.7, -8.6, -9.3], "ωB97M-V": [-6.6, -7.9, -8.8, -9.4], "spread": [2.2, 1.8, 1.5, 1.3]}}, "reactions": [{"equation": "Si–H* + SiMe₃(NMe₂) → Si–NMe₂* + SiHMe₃", "vibrations": "calculated and estimated", "over_its_transition_state_from_the_bound_molecule": {"log10_prefactor_per_second_at_250_C": 10.3, "arrhenius_activation_energy_eV_at_250_C": {"r²SCAN+rVV10": 2.18, "rev-vdW-DF2": 2.18, "optB88-vdW": 2.24, "HSE06-D3(BJ)": 2.14, "ωB97M-V": 2.2}, "log10_rate_constant_per_second": {"r²SCAN+rVV10": [-15.6, -10.7, -7.3, -4.9], "rev-vdW-DF2": [-15.7, -10.7, -7.4, -4.9], "optB88-vdW": [-16.5, -11.4, -7.9, -5.4], "HSE06-D3(BJ)": [-15.3, -10.4, -7.1, -4.7], "ωB97M-V": [-16.0, -11.0, -7.6, -5.1], "spread": [1.2, 1.0, 0.8, 0.7]}}, "log10_reverse_rate_constant_per_second": {"r²SCAN+rVV10": [-13.0, -8.1, -4.7, -2.2], "rev-vdW-DF2": [-12.4, -7.5, -4.2, -1.8], "optB88-vdW": [-13.3, -8.2, -4.8, -2.3], "HSE06-D3(BJ)": [-12.9, -7.9, -4.6, -2.1], "ωB97M-V": [-13.9, -8.7, -5.2, -2.7], "spread": [1.5, 1.2, 1.0, 0.9]}, "desorption_of_its_by_product": "at once", "log10_chance_that_a_colliding_molecule_reacts_before_it_leaves": {"r²SCAN+rVV10": [-27.8, -23.9, -21.3, -19.3], "rev-vdW-DF2": [-28.3, -24.3, -21.6, -19.6], "optB88-vdW": [-26.8, -23.1, -20.6, -18.7], "HSE06-D3(BJ)": [-26.0, -22.4, -20.0, -18.2], "ωB97M-V": [-27.0, -23.2, -20.7, -18.8], "spread": [2.3, 1.9, 1.6, 1.4]}, "log10_rate_per_site_per_second_if_it_were_the_only_reaction": {"r²SCAN+rVV10": [-23.4, -19.6, -17.0, -15.0], "rev-vdW-DF2": [-23.9, -20.0, -17.3, -15.3], "optB88-vdW": [-22.4, -18.8, -16.3, -14.4], "HSE06-D3(BJ)": [-21.6, -18.1, -15.7, -14.0], "ωB97M-V": [-22.6, -18.9, -16.4, -14.5], "spread": [2.3, 1.9, 1.6, 1.3]}}, {"equation": "N–H* + SiMe₃(NMe₂) → N–SiMe₃* + HNMe₂", "vibrations": "calculated", "over_its_transition_state_from_the_bound_molecule": {"log10_prefactor_per_second_at_250_C": 8.7, "log10_rate_constant_per_second": {"r²SCAN+rVV10": [-16.9, -12.0, -8.7, -6.3], "rev-vdW-DF2": [-17.0, -12.1, -8.8, -6.4], "optB88-vdW": [-17.5, -12.5, -9.1, -6.6], "HSE06-D3(BJ)": [-17.1, -12.2, -8.8, -6.4], "ωB97M-V": [-16.5, -11.7, -8.4, -6.1], "spread": [1.0, 0.8, 0.7, 0.5]}}, "log10_rate_per_site_per_second_if_it_were_the_only_reaction": {"r²SCAN+rVV10": [-24.7, -20.9, -18.3, -16.4], "rev-vdW-DF2": [-25.2, -21.3, -18.7, -16.7], "optB88-vdW": [-23.5, -19.9, -17.5, -15.7], "HSE06-D3(BJ)": [-23.4, -19.9, -17.5, -15.7], "ωB97M-V": [-23.1, -19.7, -17.3, -15.5], "spread": [2.1, 1.6, 1.4, 1.2]}}, {"equation": "Si–H* + SiMe₃(NMe₂) → Si–SiMe₃* + HNMe₂", "vibrations": "calculated and estimated", "over_its_transition_state_from_the_bound_molecule": {"log10_prefactor_per_second_at_250_C": 8.7, "log10_rate_constant_per_second": {"r²SCAN+rVV10": [-20.7, -15.0, -11.2, -8.5], "rev-vdW-DF2": [-18.7, -13.4, -9.9, -7.3], "optB88-vdW": [-19.7, -14.3, -10.6, -8.0], "HSE06-D3(BJ)": [-19.8, -14.3, -10.6, -8.0], "ωB97M-V": [-21.1, -15.4, -11.5, -8.8], "spread": [2.4, 2.0, 1.6, 1.5]}}, "log10_rate_per_site_per_second_if_it_were_the_only_reaction": {"r²SCAN+rVV10": [-28.5, -24.0, -20.9, -18.6], "rev-vdW-DF2": [-26.9, -22.7, -19.8, -17.7], "optB88-vdW": [-25.7, -21.7, -19.0, -17.0], "HSE06-D3(BJ)": [-26.1, -22.0, -19.3, -17.2], "ωB97M-V": [-27.7, -23.3, -20.4, -18.2], "spread": [2.8, 2.3, 1.9, 1.6]}}]}, "run_times": ["placing of the adsorbate's starts, by geometry alone: 5 s on 4 vCPUs (AMD EPYC).", "relaxations with a learned potential, and not DFT, 2 runs (163 atoms): 1 to 45 s each on one shared H100.", "anneals by molecular dynamics, and relaxations with a learned potential, and not DFT, 4 runs (149 to 163 atoms): 35 to 85 s each on one shared H100.", "search for poses with the learned potential PET-MAD-S 1.6.0 and D3 (163 atoms): 1,712 s on 16 vCPUs (Intel Xeon).", "r²SCAN+rVV10 relaxation, with the learned potential PET-MAD choosing the steps, 17 runs (141 to 163 atoms): 35 to 136 s each on 16 vCPUs (AMD EPYC, Intel Xeon).", "r²SCAN+rVV10 single point, with a search for lower electronic states, 24 runs (141 to 163 atoms): 48 to 218 s each on 16 vCPUs (AMD EPYC, Intel Xeon).", "r²SCAN+rVV10 relaxation of a molecule in the DFT code, with the learned potential PET-MAD choosing the steps, 4 runs (10 to 22 atoms): 17 to 65 s each on 8 vCPUs (AMD EPYC, Intel Xeon).", "r²SCAN+rVV10 single point of a molecule in the DFT code, with a search for lower electronic states, 4 runs (10 to 22 atoms): 36 to 101 s each on 8 vCPUs (AMD EPYC, Intel Xeon).", "search for the step's paths with the learned potential PET-MAD and D3(BJ), 3 runs (163 atoms): 3,425 to 8,390 s each on 16 vCPUs (AMD EPYC).", "first guesses at the step's saddles with the learned potential PET-MAD and D3(BJ), 3 runs (163 atoms): 304 to 407 s each on 16 vCPUs (AMD EPYC, Intel Xeon).", "searches for saddles and their ends with a learned potential, and not DFT, 9 runs (163 atoms): 9 to 491 s each on one shared H100.", "turning groups about their bonds, with no energies, 3 runs: 3 to 5 s each on 4 vCPUs (Intel Xeon).", "checks of the proposed structures with the learned potential PET-MAD and D3(BJ), 3 runs (163 atoms): 170 to 290 s each on 8 vCPUs (AMD EPYC, Intel Xeon).", "r²SCAN+rVV10 search for saddles and their ends in the DFT code, with the learned potential PET-MAD choosing the steps, 3 runs (163 atoms): 339 to 715 s each on 32 vCPUs (AMD EPYC).", "rev-vdW-DF2 single point of a molecule in the DFT code, with a search for lower electronic states, 4 runs (10 to 22 atoms): 16 to 59 s each on 8 vCPUs (AMD EPYC, Intel Xeon).", "optB88-vdW single point of a molecule in the DFT code, with a search for lower electronic states, 4 runs (10 to 22 atoms): 15 to 53 s each on 8 vCPUs (AMD EPYC, Intel Xeon).", "HSE06-D3(BJ) single point of a molecule in the DFT code, with a search for lower electronic states (22 atoms): 15 s on one H200.", "ωB97M-V single point of a molecule in the DFT code, with a search for lower electronic states (22 atoms): 21 s on one H200.", "HSE06-D3(BJ) single point of a molecule in the DFT code, with a search for lower electronic states, 3 runs (10 to 14 atoms): 17 to 72 s each on 8 vCPUs (AMD EPYC, Intel Xeon).", "ωB97M-V single point of a molecule in the DFT code, with a search for lower electronic states, 3 runs (10 to 14 atoms): 44 to 198 s each on 8 vCPUs (AMD EPYC, Intel Xeon).", "rev-vdW-DF2 single point, with a search for lower electronic states, 2 runs (141 to 163 atoms): 123 s each on 16 vCPUs (Intel Xeon).", "optB88-vdW single point, with a search for lower electronic states, 2 runs (141 to 163 atoms): 47 to 97 s each on 16 vCPUs (AMD EPYC, Intel Xeon).", "HSE06-D3(BJ) single point, with a search for lower electronic states, 2 runs (141 to 163 atoms): 273 to 353 s each on 16 vCPUs (AMD EPYC, Intel Xeon).", "ωB97M-V single point, with a search for lower electronic states, 2 runs (141 to 163 atoms): 897 to 903 s each on 16 vCPUs (AMD EPYC, Intel Xeon).", "rev-vdW-DF2 single points on 5 structures in the DFT code, with a search for lower electronic states (163 atoms): 580 s on 16 vCPUs (Intel Xeon).", "optB88-vdW single points on 5 structures in the DFT code, with a search for lower electronic states (163 atoms): 198 s on 16 vCPUs (AMD EPYC).", "HSE06-D3(BJ) single points on 5 structures in the DFT code, with a search for lower electronic states (163 atoms): 847 s on 16 vCPUs (AMD EPYC).", "ωB97M-V single points on 5 structures in the DFT code, with a search for lower electronic states (163 atoms): 2,172 s on 16 vCPUs (AMD EPYC).", "rev-vdW-DF2 single points on 4 structures in the DFT code, with a search for lower electronic states, 2 runs (163 atoms): 177 to 907 s each on 16 vCPUs (AMD EPYC, Intel Xeon).", "optB88-vdW single points on 4 structures in the DFT code, with a search for lower electronic states, 2 runs (163 atoms): 184 to 285 s each on 16 vCPUs (AMD EPYC, Intel Xeon).", "HSE06-D3(BJ) single points on 4 structures in the DFT code, with a search for lower electronic states, 2 runs (163 atoms): 682 to 819 s each on 16 vCPUs (AMD EPYC, Intel Xeon).", "ωB97M-V single points on 4 structures in the DFT code, with a search for lower electronic states, 2 runs (163 atoms): 1,774 to 3,659 s each on 16 vCPUs (AMD EPYC, Intel Xeon).", "r²SCAN+rVV10 search for saddles and their ends in the DFT code, with the learned potential PET-MAD choosing the steps (163 atoms): 827 s on 16 vCPUs (Intel Xeon).", "r²SCAN+rVV10 force constants by finite differences in the DFT code, 13 runs (141 to 163 atoms): 182 to 2,002 s each on 16 vCPUs (AMD EPYC, Intel Xeon).", "r²SCAN+rVV10 force constants by finite differences in the DFT code, 2 runs (10 to 22 atoms): 335 to 1,002 s each on 8 vCPUs (AMD EPYC, Intel Xeon).", "single points of a molecule or a capped cluster in HSE06-D3(BJ), ωB97M-V, r²SCAN+rVV10, in a triple-zeta basis, in the DFT code, 14 runs (10 to 33 atoms): 6 to 47 s each on 8 vCPUs (Intel Xeon).", "CCSD(T) of a molecule or a capped cluster in a triple-zeta basis, with MP2 in a quadruple-zeta one, in the DFT code, 4 runs (10 to 14 atoms): 18 to 55 s each on 8 vCPUs (Intel Xeon).", "CCSD(T) of a molecule or a capped cluster in a triple-zeta basis, with MP2 in a quadruple-zeta one, in the DFT code, 3 runs (19 to 22 atoms): 42 to 161 s each on 16 vCPUs (AMD EPYC, Intel Xeon).", "CCSD(T) of a molecule or a capped cluster in a triple-zeta basis, with MP2 in a quadruple-zeta one, in the DFT code, 7 runs (32 to 33 atoms): 117 to 308 s each on 32 vCPUs (AMD EPYC, Intel Xeon)."]}